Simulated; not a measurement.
{"series": "the step H in the O vacancy → the vacancy + H on a nearby anion, in a cell of charge +1, at the O vacancy of amorphous InGaZnO₄ in a stack of amorphous SiO₂ on amorphous InGaZnO₄, by its depth at interface 1, amorphous InGaZnO₄ under amorphous SiO₂", "what_changes": "its depth, and with it the local bonds and strain, which differ from site to site", "about": "These values are gathered from the members' own records, and the series may have further members that aren't given here. A pair of members is compared in the methods that have both. The methods disagree on it if two put it in opposite orders, each by more than any stated margin, and it's otherwise too close to tell if one is within that margin. Signs are counted likewise. A percentage is null where the mean size is within the margin. Agreement between methods doesn't show that they're right.", "quantities": [{"quantity": "the barrier from the start, in eV", "methods_and_checks": ["Plane-wave PAW DFT, with waves that fade out about a cutoff of 510 eV and end at 561, the one k-point (¼, ¼, ¼) and 0.01 eV of Gaussian smearing. A learned potential proposed each route, and r²SCAN and HSE06 each relaxed its ends and its elastic band, unless a member's note says otherwise. The other hybrids are single points on HSE06's path, and the other functionals on r²SCAN's. Each member has its own lowest route, so the partner atoms can differ, as well as what the series changes. A route has a start and an end. Each is this route's own local minimum, with the reactants or the products side by side, and their lowest form can lie well under it. Against 10 measured activation energies of H₂'s reaction with dangling bonds and of the H's loss, with zero-point terms, HSE06 was 0.35 eV off on average (16% of their size). That missed our marks, but beat predicting no change between like cases. The others' mean misses were: HISS 0.36 eV (17%), r²SCAN 0.39 eV (18%). At the Si and Ge of a channel, its barriers counted from H₂ in the gas were on average 0.33 eV too low (21%), and its energies to free an H atom 0.48 eV too high (18%). Some of the measured barriers count from H₂ dissolved in the oxide, which could move that first error by 0.1 eV (6%) either way. Those are all in Si, SiGe, SiC or SiO₂, and no other material's, passivant's or step's energy was checked."], "members": [{"member": "at a depth of 1.3 Å (O123, which was bonded to two In and one Ga)", "note": "In r²SCAN another route's end, with the products placed otherwise, lies 1.00 eV under this one's, so the barrier from there is that much higher. The two paths differ in whether In26–O79, In30–O190 and In37–O130 change, so some of the functionals' spread may come from that.", "HSE06": 1.52, "HISS": 1.81, "r²SCAN": 1.4}, {"member": "at a depth of 2.2 Å (O130, which was bonded to one Ga, one In and one Zn)", "note": "In HSE06 the program warned that an end may lie above its minimum, which would make the barrier from it too low. In HSE06 and r²SCAN an atom over 5 Å away moves by over 0.4 Å between the ends, so the energies may include a change in the stack itself. In r²SCAN another route's end, with the products placed otherwise, lies 0.24 eV under this one's, so the barrier from there is that much higher. The two paths differ in whether Zn51–O103 changes, so some of the functionals' spread may come from that.", "HSE06": 1.49, "HISS": 1.72, "r²SCAN": 1.48}, {"member": "at a depth of 3.3 Å (O178, which was bonded to two Zn, one Ga and one In)", "note": "In r²SCAN another route's start, with the reactants placed otherwise, lies 0.41 eV under this one's, so the barrier from there is that much higher. The two paths differ in whether Ga11–Zn41 changes, so some of the functionals' spread may come from that.", "HSE06": 1.25, "HISS": 1.5, "r²SCAN": 1.16}, {"member": "at a depth of 6.4 Å (O231, which was bonded to one Ga, one In and one Zn)", "note": "The two paths differ in whether Zn44–O89 changes, so some of the functionals' spread may come from that.", "HSE06": 1.13, "HISS": 1.32, "r²SCAN": 1.09}], "agreement": {"margin": 0.05, "all methods": {"on_each_member's_sign": {"agree": 4, "disagree": 0}, "on_each_pair's_order": {"agree": 5, "disagree": 1}}, "HISS against HSE06": {"on_each_member's_sign": {"agree": 4, "disagree": 0}, "on_each_pair's_order": {"agree": 5, "disagree": 0, "too_close_to_tell": 1}, "mean_difference": 0.24, "mean_absolute_difference_as_percent_of_the_mean_size": 17.8, "mean_absolute_difference_in_changes_between_members_as_percent_of_their_mean_size": 22.7}, "r²SCAN against HSE06": {"on_each_member's_sign": {"agree": 4, "disagree": 0}, "on_each_pair's_order": {"agree": 5, "disagree": 0, "too_close_to_tell": 1}, "mean_difference": -0.065, "mean_absolute_difference_as_percent_of_the_mean_size": 4.8, "mean_absolute_difference_in_changes_between_members_as_percent_of_their_mean_size": 27.0}}}, {"quantity": "the reverse barrier, in eV", "methods_and_checks": ["Plane-wave PAW DFT, with waves that fade out about a cutoff of 510 eV and end at 561, the one k-point (¼, ¼, ¼) and 0.01 eV of Gaussian smearing. A learned potential proposed each route, and r²SCAN and HSE06 each relaxed its ends and its elastic band, unless a member's note says otherwise. The other hybrids are single points on HSE06's path, and the other functionals on r²SCAN's. Each member has its own lowest route, so the partner atoms can differ, as well as what the series changes. A route has a start and an end. Each is this route's own local minimum, with the reactants or the products side by side, and their lowest form can lie well under it. Against 10 measured activation energies of H₂'s reaction with dangling bonds and of the H's loss, with zero-point terms, HSE06 was 0.35 eV off on average (16% of their size). That missed our marks, but beat predicting no change between like cases. The others' mean misses were: HISS 0.36 eV (17%), r²SCAN 0.39 eV (18%). At the Si and Ge of a channel, its barriers counted from H₂ in the gas were on average 0.33 eV too low (21%), and its energies to free an H atom 0.48 eV too high (18%). Some of the measured barriers count from H₂ dissolved in the oxide, which could move that first error by 0.1 eV (6%) either way. Those are all in Si, SiGe, SiC or SiO₂, and no other material's, passivant's or step's energy was checked."], "members": [{"member": "at a depth of 1.3 Å (O123, which was bonded to two In and one Ga)", "note": "In r²SCAN another route's end, with the products placed otherwise, lies 1.00 eV under this one's, so the barrier from there is that much higher. The two paths differ in whether In26–O79, In30–O190 and In37–O130 change, so some of the functionals' spread may come from that.", "HSE06": 0.6, "HISS": 0.73, "r²SCAN": 0.51}, {"member": "at a depth of 2.2 Å (O130, which was bonded to one Ga, one In and one Zn)", "note": "In HSE06 the program warned that an end may lie above its minimum, which would make the barrier from it too low. In HSE06 and r²SCAN an atom over 5 Å away moves by over 0.4 Å between the ends, so the energies may include a change in the stack itself. In r²SCAN another route's end, with the products placed otherwise, lies 0.24 eV under this one's, so the barrier from there is that much higher. The two paths differ in whether Zn51–O103 changes, so some of the functionals' spread may come from that.", "HSE06": 1.31, "HISS": 1.43, "r²SCAN": 1.34}, {"member": "at a depth of 3.3 Å (O178, which was bonded to two Zn, one Ga and one In)", "note": "In r²SCAN another route's start, with the reactants placed otherwise, lies 0.41 eV under this one's, so the barrier from there is that much higher. The two paths differ in whether Ga11–Zn41 changes, so some of the functionals' spread may come from that.", "HSE06": 1.5, "HISS": 1.52, "r²SCAN": 1.35}, {"member": "at a depth of 6.4 Å (O231, which was bonded to one Ga, one In and one Zn)", "note": "The two paths differ in whether Zn44–O89 changes, so some of the functionals' spread may come from that.", "HSE06": 1.05, "HISS": 1.11, "r²SCAN": 0.92}], "agreement": {"margin": 0.05, "all methods": {"on_each_member's_sign": {"agree": 4, "disagree": 0}, "on_each_pair's_order": {"agree": 5, "disagree": 0, "too_close_to_tell": 1}}, "HISS against HSE06": {"on_each_member's_sign": {"agree": 4, "disagree": 0}, "on_each_pair's_order": {"agree": 6, "disagree": 0}, "mean_difference": 0.0825, "mean_absolute_difference_as_percent_of_the_mean_size": 7.4, "mean_absolute_difference_in_changes_between_members_as_percent_of_their_mean_size": 13.2}, "r²SCAN against HSE06": {"on_each_member's_sign": {"agree": 4, "disagree": 0}, "on_each_pair's_order": {"agree": 5, "disagree": 0, "too_close_to_tell": 1}, "mean_difference": -0.085, "mean_absolute_difference_as_percent_of_the_mean_size": 9.0, "mean_absolute_difference_in_changes_between_members_as_percent_of_their_mean_size": 19.6}}}, {"quantity": "the reaction energy, in eV", "methods_and_checks": ["Plane-wave PAW DFT, with waves that fade out about a cutoff of 510 eV and end at 561, the one k-point (¼, ¼, ¼) and 0.01 eV of Gaussian smearing. A learned potential proposed each route, and r²SCAN and HSE06 each relaxed its ends and its elastic band, unless a member's note says otherwise. The other hybrids are single points on HSE06's path, and the other functionals on r²SCAN's. Each member has its own lowest route, so the partner atoms can differ, as well as what the series changes. A route has a start and an end. Each is this route's own local minimum, with the reactants or the products side by side, and their lowest form can lie well under it. Against 10 measured activation energies of H₂'s reaction with dangling bonds and of the H's loss, with zero-point terms, HSE06 was 0.35 eV off on average (16% of their size). That missed our marks, but beat predicting no change between like cases. The others' mean misses were: HISS 0.36 eV (17%), r²SCAN 0.39 eV (18%). At the Si and Ge of a channel, its barriers counted from H₂ in the gas were on average 0.33 eV too low (21%), and its energies to free an H atom 0.48 eV too high (18%). Some of the measured barriers count from H₂ dissolved in the oxide, which could move that first error by 0.1 eV (6%) either way. Those are all in Si, SiGe, SiC or SiO₂, and no other material's, passivant's or step's energy was checked."], "members": [{"member": "at a depth of 1.3 Å (O123, which was bonded to two In and one Ga)", "note": "In r²SCAN another route's end, with the products placed otherwise, lies 1.00 eV under this one's, so the barrier from there is that much higher. The two paths differ in whether In26–O79, In30–O190 and In37–O130 change, so some of the functionals' spread may come from that.", "HSE06": 0.91, "HISS": 1.08, "r²SCAN": 0.89}, {"member": "at a depth of 2.2 Å (O130, which was bonded to one Ga, one In and one Zn)", "note": "In HSE06 the program warned that an end may lie above its minimum, which would make the barrier from it too low. In HSE06 and r²SCAN an atom over 5 Å away moves by over 0.4 Å between the ends, so the energies may include a change in the stack itself. In r²SCAN another route's end, with the products placed otherwise, lies 0.24 eV under this one's, so the barrier from there is that much higher. The two paths differ in whether Zn51–O103 changes, so some of the functionals' spread may come from that.", "HSE06": 0.18, "HISS": 0.29, "r²SCAN": 0.14}, {"member": "at a depth of 3.3 Å (O178, which was bonded to two Zn, one Ga and one In)", "note": "In r²SCAN another route's start, with the reactants placed otherwise, lies 0.41 eV under this one's, so the barrier from there is that much higher. The two paths differ in whether Ga11–Zn41 changes, so some of the functionals' spread may come from that.", "HSE06": -0.25, "HISS": -0.02, "r²SCAN": -0.19}, {"member": "at a depth of 6.4 Å (O231, which was bonded to one Ga, one In and one Zn)", "note": "The two paths differ in whether Zn44–O89 changes, so some of the functionals' spread may come from that.", "HSE06": 0.09, "HISS": 0.21, "r²SCAN": 0.18}], "agreement": {"margin": 0.05, "all methods": {"on_each_member's_sign": {"agree": 3, "disagree": 0, "too_close_to_tell": 1}, "on_each_pair's_order": {"agree": 5, "disagree": 0, "too_close_to_tell": 1}}, "HISS against HSE06": {"on_each_member's_sign": {"agree": 3, "disagree": 0, "too_close_to_tell": 1}, "on_each_pair's_order": {"agree": 6, "disagree": 0}, "mean_difference": 0.158, "mean_absolute_difference_as_percent_of_the_mean_size": 44.1, "mean_absolute_difference_in_changes_between_members_as_percent_of_their_mean_size": 11.5}, "r²SCAN against HSE06": {"on_each_member's_sign": {"agree": 4, "disagree": 0}, "on_each_pair's_order": {"agree": 5, "disagree": 0, "too_close_to_tell": 1}, "mean_difference": 0.0225, "mean_absolute_difference_as_percent_of_the_mean_size": 14.7, "mean_absolute_difference_in_changes_between_members_as_percent_of_their_mean_size": 13.2}}}]}